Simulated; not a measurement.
{"formula": "CaCe2RhPt2Pb3", "space_group": "Amm2", "property": "electric field gradients and quadrupole couplings", "method": {"name": "r²SCAN", "program": "dft", "known_error": "These runs use the DFT code's usual PAW data, as the ground state did."}, "notes": ["The gradients are for atoms at rest. Vzz is the tensor's principal value of largest size. A coupling is the size of eQVzz/h, for the isotope's tabulated quadrupole moment Q (Stone, IAEA, INDC(NDS)-0833, 2021). A site's number counts its element's sites in the structure's order.", "Spin–orbit coupling is left out, which can move the gradients at and beside Ce, Pt and Pb. In our tests it moved some heavy elements' by next to nothing, and Bi's in Bi₂Se₃ by over half.", "We haven't compared a gradient at Pt, Pb1 and Pb2 with measurement, so the known error doesn't cover it.", "The gradients are those of the magnetic state, whose order, uneven filling of the orbitals or slight distortion can give a site a gradient or an asymmetry that the structure's symmetry forbids. Where it makes a site's atoms differ, the largest is given. An NQR line leaves out the hyperfine field of that order, which would split it.", "The remaining notes are on the crystal's structure and ground state.", "r²SCAN leaves the 4f electron of trivalent Ce at the Fermi level, which can make an insulator a metal. A partly filled 4f shell has several states in r²SCAN, and a calculation can end in one that is up to 0.1 eV per atom above the lowest.", "r²SCAN can give a metal moments that are too large, or that the real one lacks, and can choose the wrong order."], "caution": "Some of these results are doubtful; see the notes after them.", "structure": {"cell": {"a": 3.965, "b": 13.637, "c": 7.832}, "sites": [["Ca", "2a", 0, 0, 0], ["Ce", "4d", 0, 0.2057, 0.3884], ["Rh", "2a", 0, 0, 0.5853], ["Pt", "4e", 0.5, 0.1733, 0.0993], ["Pb", "2b", 0.5, 0, 0.3278], ["Pb", "4e", 0.5, 0.1237, 0.7257]], "relaxed_in": "r²SCAN", "starting_structure": "a calculated one from the Open Quantum Materials Database"}, "values": {"sites": {"Ca": {"Vzz_1e21_V_per_m2": -0.47, "asymmetry": 0.71, "isotope": "43Ca", "quadrupole_coupling_size_MHz": 0.467, "highest_NQR_line_MHz": 0.095}, "Ce": {"Vzz_1e21_V_per_m2": null}, "Rh": {"Vzz_1e21_V_per_m2": 8.36, "asymmetry": 0.21}, "Pt": {"Vzz_1e21_V_per_m2": 41.3, "asymmetry": 0.21, "Vzz_axis": "along a"}, "Pb1": {"Vzz_1e21_V_per_m2": 11.2, "asymmetry": 0.89}, "Pb2": {"Vzz_1e21_V_per_m2": 7.54, "asymmetry": 0.56}}}, "ground_state": {"method": "r²SCAN", "program": "dft", "energy_above_hull_meV_per_atom": 0, "magnetic_order": "antiferromagnetic", "kind_of_order_is_decided_in_this_method": false}, "notes_on_the_results": {"notes": ["In 10²¹ V/m², Vzz comes out as −3.34 (asymmetry 0.89) at Ce. That isn't given as a value, since the f shell may be partly filled, and this calculation can't be relied on for which of its orbitals are filled.", "By Löwdin's projections in the DFT code, Pt's d orbitals hold 9.04 electrons, and dxy + dx²−y² − (dxz + dyz)/2 − dz² is −0.01, with z along the axis of Vzz. These counts move charge from anions to cations, so they compare only between sites with like neighbours, and to about 0.03 electron. A positive imbalance makes Vzz more positive, but uneven p orbitals, which aren't counted, often outweigh it.", "The gradient at Pt is what is left of large parts that cancel.", "At Ca, Rh, Pb1 and Pb2, a coarser mesh of k-points may change the gradient by up to a quarter, or by 0.04 × 10²¹ V/m² where it is small.", "Where the asymmetry is near 1, Vzz's sign and axis say little.", "The remaining notes are on the crystal's structure and ground state.", "The magnetic order is undecided, since the lowest states are too close to rank with confidence."]}, "run_times": {"this_property": ["r²SCAN single point with electric field gradients (18 atoms, 432 k-points, spin-polarised): 8.4 min on 16 vCPUs (Intel Xeon).", "r²SCAN single point with electric field gradients on a coarser k-mesh as a check (18 atoms, 210 k-points, spin-polarised): 5.6 min on 16 vCPUs (Intel Xeon).", "r²SCAN single point (18 atoms, 240 k-points, spin-polarised): 6.6 min on 16 vCPUs (Intel Xeon).", "Together these used 5.5 vCPU-hours."]}}